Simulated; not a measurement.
{"formula": "Co2CrAl", "space_group": "Fm-3m", "property": "surface energy and work function", "of": {"face": "(1 0 0)", "terminations": ["2 Co, with CrAl at 1.42 Å beneath it as cut", "CrAl, with 2 Co at 1.42 Å beneath it as cut"]}, "method": {"name": "r²SCAN on a slab", "program": "dft", "known_error": "In our r²SCAN tests on four faces of Fe and Ni, work functions were 0.25 to 1.0 eV too low, and Fe's mean surface energy matched measurement; other magnets' are untested."}, "notes": ["Those differ slightly, which adds to the error of any difference between the runs, and can by itself fail a check.", "The surface stress is rough: in our test on one face of a metal, it went from 0.8 to 1.9 N/m with the mesh and the thickness.", "The moments are sizes, for each element's outermost atoms, however deep those lie. Each is within a sphere whose radius is about 0.4 of its atom's shortest bond, so a change in that bond at the face changes the value by that alone.", "The cut breaks 24.9 Co–Al (2.45 Å), 24.9 Co–Cr (2.45 Å), 12.5 Co–Co (2.83 Å) and 12.5 Cr–Al (2.83 Å) bonds per nm², for the two new faces together.", "The slab's two sides differ, so its energy and stress are their means, and any pair of numbers is in the order of the terminations.", "The slab is bare and stoichiometric. A learned potential (PET-OMat) chose its cut and starting positions, from which r²SCAN relaxed it, with its middle held. A reconstruction may have been missed, and no other thickness was tried.", "The remaining notes are on the crystal's structure and ground state.", "r²SCAN puts the magnetic metals Cr, Fe and Co too low in energy beside many of their compounds, so one that has been made can seem unstable, most of all where that element is among its competing phases.", "r²SCAN can give a metal moments that are too large, or that the real one lacks, and can choose the wrong order."], "caution": "Some of these results are doubtful; see the notes after them.", "values": {"mean_surface_energy_J_per_m2": 2.77, "work_function_eV": [4.36, 4.0], "mean_tensile_surface_stress_averaged_over_directions_N_per_m": 2.1, "outer_atoms_move_out_from_slab_middle_A": [{"Co": -0.09}, {"Cr": 0.05, "Al": -0.05}], "moment_within_spheres_of_topmost_atoms_μB": [{"Co": 1.39, "Cr": 1.04}, {"Co": 0.91, "Cr": 2.96}], "their_moment_within_spheres_in_the_crystal_μB": [{"Co": 0.9, "Cr": 1.53}, {"Co": 0.9, "Cr": 1.53}]}, "structure": {"cell": {"a": 5.665}, "sites": [["Co", "8c", 0.25, 0.25, 0.25], ["Cr", "4a", 0, 0, 0], ["Al", "4b", 0.5, 0.5, 0.5]], "relaxed_in": "r²SCAN", "starting_structure": "a calculated one from the Materials Project", "slab": {"atoms": 16, "thickness_A": 11.3, "surface_cell": {"a": 4.01, "b": 4.01, "gamma": 90.0}}}, "ground_state": {"method": "r²SCAN", "program": "dft", "energy_above_hull_meV_per_atom": 74, "magnetic_order": "ferromagnetic"}, "notes_on_the_results": {"notes": ["The slab was started in the crystal's magnetic order, and no other was tried, but the spins of some Cr atoms near a face turned over."]}, "run_times": {"this_property": ["The learned potential PET-OMat, first guess at the structure, which DFT may not use (4 atoms): 8 s on 4 vCPUs (AMD EPYC).", "The learned potential PET-OMat, screening and relaxations of candidate slabs, 3 runs (at most 96 atoms): from 18 s (1 face) to 72 s (7 faces) on 16 vCPUs (AMD EPYC), summing to 1.8 min.", "r²SCAN relaxation in a fixed cell (24 atoms, 63 k-points, spin-polarised, cell with vacuum, 6 steps): 59 s on 16 vCPUs (AMD EPYC).", "r²SCAN single point, 6 runs (spin-polarised): from 32 s (16 atoms, 196 k-points, cell with vacuum) to 3.1 min (32 atoms, 112 k-points, cell with vacuum) on 16 vCPUs (AMD EPYC), summing to 7.9 min.", "r²SCAN single point, 3 runs (4 atoms, spin-polarised): from 77 s (3,920 k-points) to 2.4 min (4,620 k-points) on 4 vCPUs (AMD EPYC), summing to 5.2 min.", "r²SCAN relaxation in a fixed cell, with its SCF unconverged, 3 runs (spin-polarised, cell with vacuum): from 3.6 min (16 atoms, 81 k-points, 2 steps) to 23 min (32 atoms, 54 k-points) on 16 vCPUs, summing to 34 min.", "r²SCAN relaxation in a fixed cell, 2 runs (16 atoms, 81 k-points, spin-polarised, cell with vacuum): 2.7 min (5 steps) and 12 min (6 steps) on 16 vCPUs (AMD EPYC).", "r²SCAN relaxation in a fixed cell, 2 runs (32 atoms, 54 k-points, spin-polarised, cell with vacuum): 35 min (5 steps) and 87 min (9 steps) on 32 vCPUs (AMD EPYC).", "Together these used 81 vCPU-hours.", "These runs were for 5 cuts of its faces together."]}}